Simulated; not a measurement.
{"subject": "a clean grain boundary", "material": "Mo (bcc)", "boundary": "Σ21 (541)[-111] symmetric tilt boundary", "method": "Plane-wave PAW DFT in our DFT code, at 0 K, without vibrations or spin–orbit coupling. The cell is a periodic bicrystal of 52 atoms, with two equivalent boundaries about 13 Å apart. r²SCAN relaxed its atoms (to 0.01 eV/Å, from a shaken start in place of the program's test for saddles) and its third vector, with the other two held at r²SCAN's bulk lattice. The boundary's energy is the bicrystal's excess over the perfect crystal, on the same k-points in the plane. The work of separation is the energy to part one boundary into two faces in the same repeat, so it has no plastic work and no larger reconstruction. The faces are as the cut leaves them, and may keep part of the boundary. r²SCAN relaxed the faces on a coarser mesh, and their energy is on the bicrystal's. The values in PBEsol and RPBE are single points on r²SCAN's structures, scaled evenly to each method's own bulk volume. The bicrystal's mesh has 104 k-points, a Gaussian smearing of 0.15 eV is extrapolated to none, and the smooth cutoff's middle is 450 eV in r²SCAN, 450 eV in PBEsol and 450 eV in RPBE. The search for lower electronic states was on for these energies.", "search": "Potentials only proposed the structures. 1,196 trials, many with annealing, varied the grains' slide and the boundary's number of atoms, in repeats of up to 2 coincidence cells. Most ran on the learned potential NEP89, and the learned potential PET-MAD ranked the best. The first two searches, which were independent, ended on the same energy. r²SCAN relaxed 2 candidates, and this is the lowest that ended soundly, or the simplest within 0.003 J/m² plus 0.7% of it. The cut is the weakest that the potential found among 32 flat and wavy ones.", "lab_check": "This sort missed its lab check, of clean boundaries in metals. The median of three of our higher-energy boundaries stood for a polycrystal. The energies were measured hot, and ours are at 0 K. Works of separation are unchecked.", "our_tests": "These are of samples from all our crystals. Of 62 boundaries searched again, about three times as long and from other seeds, 4 fell by 3 to 5% in energy and no other by over 1%. In 30, grains 1.7 times as thick changed the energy by 1.3% on average (at most 6.5%), and the excess volume by 0.03 Å (10% of its mean). Relaxing 13 again, with no symmetry and the program's own tolerances and test for saddles, left 12 within 0.5%, while one grain of the other transformed. On six, VASP's r²SCAN was within 3% of our DFT code's in the work of separation, and in the energy within 4%, or 0.003 J/m² for a twin of 0.02.", "geometry": {"relation": "The upper grain is the lower one turned by 180° about the boundary's normal.", "disorientation_deg": 21.8, "lower_grain's_directions": {"x": "[-111]", "y": "[1-23]"}, "r²SCAN_lattice_constants_A": [3.151, 3.151, 3.151], "in_series": ["symmetric tilt about [-111], at 21.8° (the tilt angle, which is 0° on (110))"]}, "boundary_energy_J_m2": {"r²SCAN": 1.944, "PBEsol": 1.91, "RPBE": 1.749}, "work_of_separation_J_m2": {"r²SCAN": 4.47, "PBEsol": 4.72, "RPBE": 3.84}, "agreement": "The methods agree on the sign of the boundary's energy, and span 10% of r²SCAN's value. The methods agree on the sign of the work of separation, and span 20% of r²SCAN's value.", "r²SCAN_form": {"about": "A bond joins atoms within 3.8 Å. An atom is disturbed if its nearest shells, of twelve or more atoms, lie, as a root mean square, over a tenth of the shortest bond from their places in either grain. A hole's radius is the distance from its middle to the nearest nucleus. Counts are for one boundary.", "excess_volume_A3_per_A2": 0.18, "repeat_in_coincidence_cells": 1, "repeat's_area_A2": 32.2, "the_boundary's_plane_is": "a glide plane", "disturbed_atoms_per_nm2": 31.1, "net_bonds_missing_per_nm2": 0.0, "bonds_cut_in_separation_per_nm2": 62.2, "shortest_distances_A": {"bicrystal": {"Mo–Mo": 2.45}, "bulk": {"Mo–Mo": 2.73}}, "roomiest_hole's_radius_A": {"bicrystal": 2.02, "bulk": 1.76}}, "r²SCAN_sites": {"about": "The 8 most disturbed of the boundary's unlike sites, and then the bulk's.", "columns": ["element", "height_over_the_boundary_A", "in_each_repeat", "bonds", "shortest_bond_A", "mean_bond_A", "voronoi_volume_A3", "bader_charge_e"], "rows": [["Mo", 1.54, 2, 13, 2.45, 2.88, 15.1, -0.1], ["Mo", 0.49, 2, 13, 2.45, 2.89, 15.5, -0.08], ["Mo", 0.65, 2, 15, 2.69, 3.05, 17.3, 0.07], ["Mo", 1.73, 2, 14, 2.67, 2.93, 16.0, -0.02], ["Mo", 2.11, 2, 15, 2.67, 3.05, 17.3, 0.06], ["Mo", 2.78, 2, 14, 2.51, 2.92, 15.7, 0.02], ["Mo", 3.33, 2, 14, 2.55, 2.91, 15.5, 0.01], ["Mo", 3.82, 2, 14, 2.66, 2.9, 15.5, 0.02], ["Mo", "bulk", null, 14, 2.73, 2.91, 15.6, 0.0]]}, "r²SCAN_other_forms": [{"repeat_in_coincidence_cells": 1, "boundary_energy_J_m2": 1.944, "excess_volume_A3_per_A2": 0.23}], "r²SCAN_structure": {"about": "The relaxed bicrystal, in Cartesian Å. One boundary lies at z = 12.82, and the other at about 0.", "cell": [[2.729, 0.0, 0.0], [0.0, 11.789, 0.0], [0.0, 0.0, 25.644]], "atoms": ["Mo 2.73 1.04 0.49", "Mo 1.72 3.53 0.65", "Mo 0.57 5.81 1.54", "Mo 2.40 8.37 1.73", "Mo 1.61 10.89 2.11", "Mo 0.74 1.74 2.78", "Mo 2.50 4.19 3.33", "Mo 1.54 6.77 3.82", "Mo 0.68 9.27 4.17", "Mo 2.52 11.77 4.62", "Mo 1.61 2.52 5.21", "Mo 0.66 5.07 5.74", "Mo 2.49 7.59 6.22", "Mo 1.61 10.09 6.60", "Mo 0.71 0.82 7.09", "Mo 2.49 3.38 7.61", "Mo 1.57 5.91 8.20", "Mo 0.69 8.42 8.66", "Mo 2.55 10.91 9.00", "Mo 1.59 1.71 9.49", "Mo 0.62 4.16 10.04", "Mo 2.48 6.79 10.71", "Mo 1.70 9.32 11.09", "Mo 0.79 0.09 11.28", "Mo 2.37 2.36 12.17", "Mo 1.37 4.85 12.34", "Mo 0.00 10.75 13.31", "Mo 1.01 8.26 13.47", "Mo 2.15 5.98 14.36", "Mo 0.33 3.42 14.56", "Mo 1.11 0.90 14.93", "Mo 1.99 10.05 15.60", "Mo 0.23 7.60 16.15", "Mo 1.19 5.02 16.65", "Mo 2.05 2.52 16.99", "Mo 0.21 0.02 17.45", "Mo 1.12 9.27 18.03", "Mo 2.07 6.72 18.56", "Mo 0.24 4.19 19.04", "Mo 1.12 1.70 19.43", "Mo 2.02 10.97 19.91", "Mo 0.24 8.41 20.44", "Mo 1.16 5.87 21.02", "Mo 2.04 3.37 21.48", "Mo 0.18 0.88 21.82", "Mo 1.14 10.08 22.31", "Mo 2.11 7.63 22.87", "Mo 0.25 5.00 23.53", "Mo 1.03 2.47 23.91", "Mo 1.94 11.70 24.11", "Mo 0.36 9.43 24.99", "Mo 1.36 6.93 25.16"]}, "run_times": ["search for the boundary's low forms, on the learned potential NEP89 (in LAMMPS) and the learned potential PET-MAD, 2 runs: 254 to 405 s each on 16 vCPUs (AMD EPYC).", "r²SCAN relaxation of the bulk, in our DFT code (1 atoms): 12 s on 16 vCPUs (AMD EPYC).", "r²SCAN relaxation of one form of the boundary, with single points of it and of the perfect crystal, in our DFT code, 2 runs (52 atoms): 171 to 176 s each on 16 vCPUs (AMD EPYC).", "r²SCAN single points of the bicrystal and the perfect crystal, in our DFT code, 2 runs (52 atoms): 337 to 444 s each on 16 vCPUs (AMD EPYC).", "search for the weakest cut, on the learned potential PET-MAD (52 atoms): 39 s on 16 vCPUs (AMD EPYC).", "r²SCAN relaxation and single point of the cleaved cell, in our DFT code (52 atoms): 555 s on 16 vCPUs (AMD EPYC).", "PBEsol relaxation of the bulk, in our DFT code (1 atoms): 13 s on 16 vCPUs (AMD EPYC).", "PBEsol single points of the bicrystal and the perfect crystal, in our DFT code (52 atoms): 153 s on 16 vCPUs (AMD EPYC).", "PBEsol single point of the cleaved cell, in our DFT code (52 atoms): 236 s on 16 vCPUs (AMD EPYC).", "RPBE relaxation of the bulk, in our DFT code (1 atoms): 13 s on 16 vCPUs (AMD EPYC).", "RPBE single points of the bicrystal and the perfect crystal, in our DFT code (52 atoms): 196 s on 16 vCPUs (AMD EPYC).", "RPBE single point of the cleaved cell, in our DFT code (52 atoms): 549 s on 16 vCPUs (Intel Xeon)."]}